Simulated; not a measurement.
{"formula": "Ti2O3", "space_group": "Cm", "property": "a calculation that gave no result", "of": {"calculation": "magnetocrystalline anisotropy", "settings": {"functional": "r2SCAN", "self-consistent": false}}, "method": {"name": "magnetocrystalline anisotropy, for the crystal as relaxed in r²SCAN+U (U = 1.4 eV on Ti)", "program": "dft"}, "notes": ["The remaining notes are on the crystal's structure and ground state.", "r²SCAN+U can choose the wrong magnetic order, or give one to a crystal that really has none.", "A U can give moments to a compound with one d electron that really has none, as it does the metal SrVO₃, and VO₂, whose ions really pair."], "structure": {"cell": {"a": 13.804, "b": 3.092, "c": 5.19, "beta": 94.69}, "sites": [["Ti", "2a", 0, 0, 0], ["Ti", "2a", 0.1583, 0, 0.4226], ["Ti", "2a", 0.3681, 0, 0.4706], ["Ti", "2a", 0.7082, 0, 0.9319], ["O", "2a", 0.1176, 0, 0.7681], ["O", "2a", 0.2599, 0, 0.1667], ["O", "2a", 0.4338, 0, 0.806], ["O", "2a", 0.5992, 0, 0.1915], ["O", "2a", 0.7595, 0, 0.5928], ["O", "2a", 0.9352, 0, 0.3081]], "relaxed_in": "r²SCAN+U (U = 1.4 eV on Ti)", "starting_structure": "a calculated one from the Open Quantum Materials Database"}, "ground_state": {"method": "r²SCAN+U", "program": "dft", "energy_above_hull_meV_per_atom": 34, "magnetic_order": "antiferromagnetic"}, "notes_on_the_results": {"notes": ["The anisotropy is not settled, since r²SCAN loses the gap that the crystal has in its ground state; and since the spins' response to spin–orbit coupling could not be solved in second variation. The finest k-mesh has 168 points, with a smearing of 0.1 eV.", "The remaining notes are on the crystal's structure and ground state.", "The crystal lies 34 meV per atom above another structure of this formula, one from OQMD in space group Immm.", "Another structure of this formula, one from the Materials Project in space group C2/c, lies 23 meV per atom below the crystal."]}, "run_times": {"this_calculation": ["r²SCAN single point with force-theorem magnetic anisotropy, stopped by an error (20 atoms, 72 k-points, spin-polarised): 3.2 min on 16 vCPUs (Intel Xeon).", "r²SCAN single point, 2 runs (20 atoms, spin-polarised): 80 s (72 k-points) and 98 s (168 k-points) on 16 vCPUs.", "pymatgen, Ewald sums of magnetic dipoles: 1 s on 4 vCPUs (Intel Xeon).", "Together these used 99 vCPU-minutes."]}}